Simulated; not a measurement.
{"formula": "Tl2CoCl4", "space_group": "P2_1/m", "property": "effective masses", "method": {"name": "r²SCAN+U+rVV10 without spin–orbit coupling or phonons, as the bare bands' conductivity masses, averaged over each edge's carriers at 300 K", "program": "The DFT code and BoltzTraP2 26.3.1"}, "notes": ["A carrier's mass is the harmonic mean over directions.", "The distance to the next band is the least at one k-point, among the states within 0.1 eV of the edge.", "The masses are averaged over magnetic domains.", "Spin–orbit coupling on its heavy atoms can change the masses markedly.", "The moments are held in their order, which a real crystal may have lost at 300 K. Another order, even of nearly the same energy, can halve or double a heavy mass.", "These masses can depend strongly on the U, and with the same U two codes differed by a quarter in one of our tests. Real carriers in such a crystal may hop as small polarons, which are left out.", "The remaining notes are on the crystal's structure and ground state.", "In our tests on five chlorides and bromides, the gap in r²SCAN with a U was up to 1.5 eV too narrow.", "r²SCAN+U+rVV10 can choose the wrong magnetic order, or give one to a crystal that really has none."], "caution": "Some of these results are doubtful; see the notes after them.", "values": {"electron_mass_mₑ": 15, "electron_masses_by_direction_mₑ": {"at 14° from [10−1]": 8.0, "at 6° from [101]": 26, "along b": 28}, "electron_density_of_states_mass_mₑ": 11, "effective_density_of_conduction_states_at_300_K_per_cm3": 9.4e+20, "distance_to_the_next_conduction_band_of_its_spin_eV": 0.01, "hole_mass_mₑ": 4.0, "hole_masses_by_direction_mₑ": {"at 2° from a": 1.5, "at 2° from the normal to the ab plane": 16, "along b": 27}, "hole_density_of_states_mass_mₑ": 5.0, "effective_density_of_valence_states_at_300_K_per_cm3": 2.8e+20, "distance_to_the_next_valence_band_of_its_spin_eV": 0.06}, "structure": {"cell": {"a": 6.583, "b": 6.9, "c": 9.147, "beta": 110.57}, "sites": [["Tl", "2e", 0.1874, 0.25, 0.0274], ["Tl", "2e", 0.315, 0.25, 0.5886], ["Co", "2e", 0.8041, 0.25, 0.2224], ["Cl", "2e", 0.566, 0.25, 0.3493], ["Cl", "2e", 0.6331, 0.25, 0.9573], ["Cl", "4f", -0.0298, 0.4925, 0.7083]], "relaxed_in": "r²SCAN+U+rVV10 (U = 2.3 eV on Co)", "starting_structure": "a guess, made by putting other elements into another crystal's structure, and relaxing or resizing it with learned potentials"}, "ground_state": {"method": "r²SCAN+U+rVV10", "program": "dft", "energy_above_hull_meV_per_atom": 17, "magnetic_order": "antiferromagnetic"}, "notes_on_the_results": {"notes": ["The magnetic cell is twice as large as the crystal's primitive cell. That folds the bands, so the next band can be the same one, brought from another wavevector.", "A check of the slopes at some points suggests that the interpolation makes the electrons about 9% too heavy."], "on_the_method": {"known_error": "We have no test on magnets or on bands as narrow as its electrons' and holes', whose masses depend strongly on the functional and the U, and whose real carriers often hop as small polarons."}}, "run_times": {"this_property": ["r²SCAN+U+rVV10 single point with band energies, 8 runs (28 atoms, 60 k-points, spin-polarised): from 46 s (bands at 1 k-point) to 6.2 min (bands at 266 k-points) on 16 vCPUs, summing to 24 min.", "BoltzTraP2, band interpolation and Boltzmann transport (28 atoms, 24 bands, 568 irreducible k-points): 11 s on 4 vCPUs (AMD EPYC).", "Together these used 6.5 vCPU-hours."]}}